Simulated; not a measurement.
{"formula": "Ba3O2S", "space_group": "P-3m1", "property": "relaxed structure and formation energy", "method": {"name": "r²SCAN", "program": "dft", "known_error": "On oxides and halides in our tests, it missed measured formation enthalpies by 0.07 eV per atom and volumes by 1% on average. Its competing phases and elements may have used any of our builds. Put on one zero, their energies agreed within 0.13 meV per atom in nine of ten, but about one magnetic run in fifty ended in another state."}, "notes": ["A learned potential took the relaxation's first steps, and DFT finished it. No distortion of lower symmetry was looked for, except any that an order of spins or orbitals brings, so the crystal may be unstable against one.", "The hull is built from a list of measured and predicted phases of these elements, in the same method. Most of those were relaxed by a learned potential and then loosely by DFT, which in a few left the potential's cell as it was.", "A label such as Ba1 counts that element's sites, in the structure's order.", "The formation energy is relative to bcc Ba, O₂ molecules and orthorhombic S₈.", "Our list of phases has no other structure of this formula, so none was compared.", "The gap in r²SCAN is typically 20 to 30% too narrow, by our tests."], "structure": {"cell": {"a": 4.107, "c": 10.147}, "sites": [["Ba", "1a", 0, 0, 0], ["Ba", "2d", "1/3", "2/3", 0.3024], ["O", "2d", "1/3", "2/3", 0.8487], ["S", "1b", 0, 0, 0.5]], "relaxed_in": "r²SCAN", "before_relaxation": {"source": "a calculated one from the Open Quantum Materials Database", "space_group": "P-3m1", "cell": {"a": 4.109, "c": 10.199}, "sites": [["Ba", "1a", 0, 0, 0], ["Ba", "2d", "1/3", "2/3", 0.3034], ["O", "2d", "1/3", "2/3", 0.8476], ["S", "1b", 0, 0, 0.5]]}}, "values": {"formation_energy_eV_per_atom": -2.573, "energy_above_hull_meV_per_atom": 76, "cohesive_energy_eV_per_atom": 5.03, "band_gap_eV": 2.31, "gap_is_direct": false, "least_direct_gap_eV": 2.43, "density_g_per_cm3": 5.33, "volume_Å3_per_atom": 24.7, "magnetic_order": "none", "dimensions_of_bonding": 3, "is_polar": false, "nearest_neighbours_Å": {"Ba–O": 2.82, "Ba–S": 3.11}, "neighbours": {"Ba1": "6 O at 2.82 Å [BaO₆ octahedron, angles 87 to 93°]", "Ba2": "3 O at 2.82 Å and 3 S at 3.11 Å [BaO₃S₃ octahedron, angles 83 to 93°]", "O": "6 Ba at 2.82 Å", "S": "6 Ba at 3.11 Å"}, "shortest_distances_of_other_pairs_Å": {"Ba–Ba": 3.88}, "lowest_mixture_of_other_formulas": [{"formula": "BaO", "space_group": "Fm-3m", "share_of_atoms": 0.667, "formation_energy_eV_per_atom": -2.759, "structure_is_from": "the Materials Project"}, {"formula": "BaS", "space_group": "Fm-3m", "share_of_atoms": 0.333, "formation_energy_eV_per_atom": -2.428, "structure_is_from": "the Materials Project"}], "energy_above_that_mixture_meV_per_atom": 76}, "notes_on_the_results": {"notes": ["Through its 6 O, Ba1 shares edges with 12 Ba, and corners with 6 Ba (Ba–O–Ba 180°). Through its 3 O and 3 S, Ba2 shares edges with 12 Ba, and corners with 6 Ba (Ba–O/S–Ba 180°).", "No moments survive from a start with parallel spins.", "The band gap is indirect, from Γ to M. The least direct gap lies at M."]}, "run_times": {"relaxation_and_ground_state": ["The learned potential PET-MAD, first guess at the structure, which DFT may not use (6 atoms): 17 s on 4 vCPUs (AMD EPYC).", "r²SCAN single point, 2 runs (6 atoms): 6 s (72 k-points, spin-polarised) and 7 s (243 k-points) on 4 vCPUs (AMD EPYC).", "r²SCAN relaxation (6 atoms, 72 k-points, 6 steps): 8 s on 4 vCPUs (AMD EPYC).", "r²SCAN single point with band energies, 2 runs (6 atoms, 72 k-points): 5 s (bands at 11 k-points) and 8 s (bands at 58 k-points) on 4 vCPUs (AMD EPYC).", "Together these used 3.4 vCPU-minutes."]}}